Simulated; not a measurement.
{"formula": "Sr7Hf(BO3)6", "space_group": "R-3", "property": "dielectric response", "method": {"name": "r²SCAN perturbation theory, at 0 K", "program": "dft", "known_error": "In our tests against measurements, in r²SCAN, electronic permittivities under 5, in transition metals' compounds, were typically 10% off (4 crystals), and static ones under 20 were 4% off (85, mostly measured at room temperature)."}, "notes": ["The indices and the reflectance, at normal incidence, hold well below the gap and above the vibrations, and the polarisability is by Clausius and Mossotti's relation. A single permittivity is a mean over directions, and the single index and the reflectance follow from the mean electronic permittivity. The principal indices are listed lowest first, and the birefringence is their spread.", "Tensors have x along a and y in the plane of a and b, and a Born tensor is that of the atom at its site's listed position, with a row for each direction of the field. An element's sites are numbered in the structure's order.", "The listed frequencies are harmonic, at Γ and transverse, with each degenerate set given once. Stability away from Γ wasn't calculated.", "The values leave out spin–orbit coupling.", "The remaining notes are on the crystal's structure and ground state.", "The gap in r²SCAN is typically 20 to 30% too narrow, by our tests."], "values": {"static_permittivity": 10.9, "electronic_permittivity": 2.98, "ionic_permittivity": 7.93, "refractive_index": 1.73, "principal_refractive_indices": [1.718, 1.718, 1.739], "birefringence": 0.021, "reflectance_below_the_gap": 0.071, "electronic_polarisability_Å3_per_formula_unit": 40.2, "static_permittivity_tensor": [[11.1, 0, 0], [0, 11.1, 0], [0, 0, 10.5]], "electronic_permittivity_tensor": [[2.95, 0, 0], [0, 2.95, 0], [0, 0, 3.03]], "born_charges_e": [{"site": "Sr1", "mean": 2.48, "tensor": [[2.33, -0.07, 0], [0.07, 2.33, 0], [0, 0, 2.77]]}, {"site": "Sr2", "mean": 2.48, "tensor": [[2.49, 0.2, 0.07], [0.17, 2.54, 0.04], [0.13, -0.04, 2.42]]}, {"site": "Hf", "mean": 4.98, "tensor": [[5.02, 0.02, 0], [-0.02, 5.02, 0], [0, 0, 4.92]]}, {"site": "B", "mean": 2.07, "tensor": [[2.41, -0.74, -0.15], [-0.75, 1.21, -0.9], [-0.23, -0.65, 2.59]]}, {"site": "O1", "mean": -1.88, "tensor": [[-2.19, 0.42, -0.28], [0.54, -1.78, 0.3], [-0.33, 0.24, -1.67]]}, {"site": "O2", "mean": -2.07, "tensor": [[-1.52, 0.28, -0.21], [0.28, -2.07, 0.94], [-0.27, 1.05, -2.63]]}, {"site": "O3", "mean": -1.84, "tensor": [[-1.73, -0.15, -0.06], [-0.24, -1.82, -0.34], [-0.19, -0.33, -1.98]]}], "infrared_active_frequencies_cm-1": [65, 86, 100, 101, 122, 132, 144, 147, 170, 197, 197, 201, 227, 231, 239, 247, 289, 302, 332, 332, 577, 579, 610, 627, 743, 749, 928, 939, 1155, 1191, 1334, 1364], "permittivity_that_each_adds": [0.01, 0.42, 0.33, 0.62, 0.93, 0.03, 0.36, 0.1, 1.52, 0.68, 0.12, 0.16, 0.54, 0.22, 0.02, 0.56, 0.03, 0.09, 0.32, 0.31, 0.0, 0.02, 0.0, 0.01, 0.07, 0.0, 0.03, 0.01, 0.2, 0.06, 0.14, 0.0], "other_optical_frequencies_cm-1": [56, 99, 103, 122, 140, 143, 152, 163, 169, 197, 226, 233, 255, 264, 287, 330, 337, 372, 577, 578, 623, 633, 760, 766, 944, 971, 1161, 1272, 1343, 1353], "highest_polar_longitudinal_frequency_cm-1": 1390}, "structure": {"cell": {"a": 12.497, "c": 9.413}, "sites": [["Sr", "3a", 0, 0, 0], ["Sr", "18f", 0.0406, 0.4628, 0.316], ["Hf", "3b", 0, 0, 0.5], ["B", "18f", 0.0553, 0.1988, 0.2429], ["O", "18f", 0.0067, 0.7428, 0.7992], ["O", "18f", 0.0399, 0.1561, 0.3844], ["O", "18f", 0.0475, 0.8669, 0.1581]], "relaxed_in": "r²SCAN", "starting_structure": "a calculated one from the Materials Cloud three-dimensional crystals database, as copied in the data set Massive Atomic Diversity"}, "ground_state": {"method": "r²SCAN", "program": "dft", "energy_above_hull_meV_per_atom": 0, "magnetic_order": "none"}, "notes_on_the_results": {"notes": ["Of the 7.93 that the ions add to the mean permittivity, 1.52 comes from the vibration at 170 cm⁻¹ (kinetic energy 64% O and 27% Sr), 0.93 from that at 122 cm⁻¹ (51% Sr, 27% Hf and 20% O) and 0.68 from that at 197 cm⁻¹ (63% O and 28% Sr). The lowest vibration that adds 0.1 or more is at 86 cm⁻¹ (80% Sr and 10% O), and adds 0.42. The polar vibrations' mean frequency, weighted by what each adds and taken over inverse squares, is 152 cm⁻¹.", "The lowest optical vibration's kinetic energy is 63% Sr and 36% O, and the highest one's 73% B and 27% O.", "The structure's symmetry forbids piezoelectricity."]}, "run_times": {"this_property": ["r²SCAN DFPT Γ-point phonons, permittivity and Born charges with their ground state (32 atoms, 3×3×3 k-mesh, further k-points of its own for the field's response): 76 s on 16 vCPUs (AMD EPYC)."]}}